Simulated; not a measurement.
{"series": "Ions by the loss of X from Al(OMe2)X3, in the gas", "what_changes": "the ligand X", "about": "These values are gathered from the members' own records, and the series may have further members that aren't given here. A pair of members is compared in the methods that have both. The methods disagree on it if two put it in opposite orders, each by more than any stated margin, and it's otherwise too close to tell if one is within that margin. Signs are counted likewise. A percentage is null where the mean size is within the margin. Agreement between methods doesn't show that they're right.", "quantities": [{"quantity": "the threshold at 0 K of dissociative attachment, with the electron on what is lost, in eV", "methods_and_checks": ["A threshold is the least energy that an electron has to bring for the parts at rest, with no barrier or resonance calculated, and a negative one means that the step gives out energy. Single points in PySCF, in a triple-zeta basis with diffuse functions (quadruple zeta for CCSD(T)), on ωB97X-D3(BJ) structures, with a shared spin–orbit shift and, unless the value is vertical, zero-point energy. A member may never have been made. Each ion has the lowest form that any start reached. Other isomers weren't searched for, and may lie lower. Thresholds of attachment aren't checked against measurements."], "members": [{"member": "e⁻ + AlH3(OMe2) → AlH2(OMe2) + H⁻ (X = H)", "ωB97M-V": 3.06, "PBE0-D3(BJ)": 2.94, "r²SCAN-D4": 2.88, "B2GP-PLYP-D3(BJ)": 3.16, "CCSD(T)": 3.02}, {"member": "e⁻ + AlMe3(OMe2) → AlMe2(OMe2) + CH3⁻ (X = Me)", "ωB97M-V": 3.77, "PBE0-D3(BJ)": 3.6, "r²SCAN-D4": 3.52, "B2GP-PLYP-D3(BJ)": 3.67, "CCSD(T)": 3.63}, {"member": "e⁻ + AlF3(OMe2) → AlF2(OMe2) + F⁻ (X = F)", "ωB97M-V": 3.86, "PBE0-D3(BJ)": 3.63, "r²SCAN-D4": 3.7, "B2GP-PLYP-D3(BJ)": 3.75, "CCSD(T)": 3.85}, {"member": "e⁻ + AlBr3(OMe2) → AlBr2(OMe2) + Br⁻ (X = Br)", "ωB97M-V": 1.35, "PBE0-D3(BJ)": 1.18, "r²SCAN-D4": 1.13, "B2GP-PLYP-D3(BJ)": 1.3, "CCSD(T)": 1.29}], "agreement": {"margin": 0.05, "all methods": {"on_each_member's_sign": {"agree": 4, "disagree": 0}, "on_each_pair's_order": {"agree": 5, "disagree": 0, "too_close_to_tell": 1}}, "PBE0-D3(BJ) against ωB97M-V": {"on_each_member's_sign": {"agree": 4, "disagree": 0}, "on_each_pair's_order": {"agree": 5, "disagree": 0, "too_close_to_tell": 1}, "mean_difference": -0.173, "mean_absolute_difference_as_percent_of_the_mean_size": 5.7, "mean_absolute_difference_in_changes_between_members_as_percent_of_their_mean_size": 4.0}, "r²SCAN-D4 against ωB97M-V": {"on_each_member's_sign": {"agree": 4, "disagree": 0}, "on_each_pair's_order": {"agree": 6, "disagree": 0}, "mean_difference": -0.203, "mean_absolute_difference_as_percent_of_the_mean_size": 6.7, "mean_absolute_difference_in_changes_between_members_as_percent_of_their_mean_size": 3.8}, "B2GP-PLYP-D3(BJ) against ωB97M-V": {"on_each_member's_sign": {"agree": 4, "disagree": 0}, "on_each_pair's_order": {"agree": 6, "disagree": 0}, "mean_difference": -0.04, "mean_absolute_difference_as_percent_of_the_mean_size": 3.0, "mean_absolute_difference_in_changes_between_members_as_percent_of_their_mean_size": 8.3}, "CCSD(T) against ωB97M-V": {"on_each_member's_sign": {"agree": 4, "disagree": 0}, "on_each_pair's_order": {"agree": 6, "disagree": 0}, "mean_difference": -0.0625, "mean_absolute_difference_as_percent_of_the_mean_size": 2.1, "mean_absolute_difference_in_changes_between_members_as_percent_of_their_mean_size": 5.0}}}, {"quantity": "the threshold at 0 K of dissociative ionisation, in eV", "methods_and_checks": ["A threshold is the least energy that an electron has to bring for the parts at rest, with no barrier or resonance calculated, and a negative one means that the step gives out energy. Single points in PySCF, in a triple-zeta basis with diffuse functions (quadruple zeta for CCSD(T)), on ωB97X-D3(BJ) structures, with a shared spin–orbit shift and, unless the value is vertical, zero-point energy. A member may never have been made. Each ion has the lowest form that any start reached. Other isomers weren't searched for, and may lie lower. The check that follows covers only the members that are marked as within it. On 16 measured thresholds of dissociative ionisation (of halomethanes, three hydrides and three carbonyls), ωB97M-V is off by a mean of 0.25 eV (2.1%), which passes the limit of 3% that was set beforehand, as do its trends."], "members": [{"member": "e⁻ + AlH3(OMe2) → AlH2(OMe2)⁺ + H + 2 e⁻ (X = H)", "ωB97M-V": 8.91, "PBE0-D3(BJ)": 8.87, "r²SCAN-D4": 8.95, "B2GP-PLYP-D3(BJ)": 8.8, "CCSD(T)": 8.95}, {"member": "e⁻ + AlMe3(OMe2) → AlMe2(OMe2)⁺ + CH3 + 2 e⁻ (X = Me)", "ωB97M-V": 8.33, "PBE0-D3(BJ)": 8.26, "r²SCAN-D4": 8.18, "B2GP-PLYP-D3(BJ)": 8.22, "CCSD(T)": 8.36}, {"member": "e⁻ + AlF3(OMe2) → AlF2(OMe2)⁺ + F + 2 e⁻ (X = F)", "ωB97M-V": 13.08, "PBE0-D3(BJ)": 12.99, "r²SCAN-D4": 13.14, "B2GP-PLYP-D3(BJ)": 13.06, "CCSD(T)": 13.18}, {"member": "e⁻ + AlBr3(OMe2) → AlBr2(OMe2)⁺ + Br + 2 e⁻ (X = Br)", "ωB97M-V": 10.3, "PBE0-D3(BJ)": 10.37, "r²SCAN-D4": 10.42, "B2GP-PLYP-D3(BJ)": 10.3, "CCSD(T)": 10.35}], "agreement": {"margin": 0.05, "all methods": {"on_each_member's_sign": {"agree": 4, "disagree": 0}, "on_each_pair's_order": {"agree": 6, "disagree": 0}}, "PBE0-D3(BJ) against ωB97M-V": {"on_each_member's_sign": {"agree": 4, "disagree": 0}, "on_each_pair's_order": {"agree": 6, "disagree": 0}, "mean_difference": -0.0325, "mean_absolute_difference_as_percent_of_the_mean_size": 0.7, "mean_absolute_difference_in_changes_between_members_as_percent_of_their_mean_size": 3.3}, "r²SCAN-D4 against ωB97M-V": {"on_each_member's_sign": {"agree": 4, "disagree": 0}, "on_each_pair's_order": {"agree": 6, "disagree": 0}, "mean_difference": 0.0175, "mean_absolute_difference_as_percent_of_the_mean_size": 0.9, "mean_absolute_difference_in_changes_between_members_as_percent_of_their_mean_size": 5.3}, "B2GP-PLYP-D3(BJ) against ωB97M-V": {"on_each_member's_sign": {"agree": 4, "disagree": 0}, "on_each_pair's_order": {"agree": 6, "disagree": 0}, "mean_difference": -0.06, "mean_absolute_difference_as_percent_of_the_mean_size": 0.6, "mean_absolute_difference_in_changes_between_members_as_percent_of_their_mean_size": 2.7}, "CCSD(T) against ωB97M-V": {"on_each_member's_sign": {"agree": 4, "disagree": 0}, "on_each_pair's_order": {"agree": 6, "disagree": 0}, "mean_difference": 0.055, "mean_absolute_difference_as_percent_of_the_mean_size": 0.5, "mean_absolute_difference_in_changes_between_members_as_percent_of_their_mean_size": 1.4}}}, {"quantity": "the threshold at 0 K of dissociative attachment, with the electron on what remains, in eV", "methods_and_checks": ["A threshold is the least energy that an electron has to bring for the parts at rest, with no barrier or resonance calculated, and a negative one means that the step gives out energy. Single points in PySCF, in a triple-zeta basis with diffuse functions (quadruple zeta for CCSD(T)), on ωB97X-D3(BJ) structures, with a shared spin–orbit shift and, unless the value is vertical, zero-point energy. A member may never have been made. Each ion has the lowest form that any start reached. Other isomers weren't searched for, and may lie lower. Thresholds of attachment aren't checked against measurements."], "members": [{"note": "AlH2(OMe2)⁻ has 1 stretched or broken Al–O bond (4.39 Å). Without the long bond, its pieces are AlH2 (Hirshfeld charge -0.91) and C2H6O (Hirshfeld charge -0.09). So this value isn't comparable with an intact ion's. In ωB97M-V the form found of AlH2(OMe2)⁻ lies 2.16 eV above AlH(OMe)⁻ and CH4, which were calculated separately, so it's at best metastable, and a loose complex of those would be lower.", "ωB97M-V": 3.27, "PBE0-D3(BJ)": 3.1, "r²SCAN-D4": 3.26, "B2GP-PLYP-D3(BJ)": 3.36, "CCSD(T)": 3.28}, {"note": "AlMe2(OMe2)⁻ has 1 stretched or broken Al–O bond (4.46 Å). Without the long bond, its pieces are C2H6Al (Hirshfeld charge -0.96) and C2H6O (Hirshfeld charge -0.04). So this value isn't comparable with an intact ion's. In ωB97M-V the form found of AlMe2(OMe2)⁻ lies 1.83 eV above AlMe(OMe)⁻ and C2H6, which were calculated separately, so it's at best metastable, and a loose complex of those would be lower.", "ωB97M-V": 3.37, "PBE0-D3(BJ)": 3.21, "r²SCAN-D4": 3.19, "B2GP-PLYP-D3(BJ)": 3.35, "CCSD(T)": 3.27}, {"note": "AlF2(OMe2)⁻ has 1 stretched or broken Al–O bond (5.10 Å). Without the long bond, its pieces are AlF2 (Hirshfeld charge -0.92) and C2H6O (Hirshfeld charge -0.08). So this value isn't comparable with an intact ion's.", "ωB97M-V": 5.82, "PBE0-D3(BJ)": 5.68, "r²SCAN-D4": 5.99, "B2GP-PLYP-D3(BJ)": 5.99, "CCSD(T)": 5.98}]}]}